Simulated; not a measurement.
{"formula": "PdSi64", "space_group": "R-3m", "property": "band gap under pressure", "method": {"name": "r²SCAN, from cells of slightly less and more volume with the shape and atoms relaxed, at 0 K", "program": "dft", "known_error": "In our tests of r²SCAN on nine mostly stiff crystals without moments, the gap's dE/d ln V was on average 1.0 eV from the measured one and its dE/dP 7 meV per GPa, though a soft crystal's error per GPa can be many times that."}, "notes": ["The remaining notes are on the crystal's structure and ground state.", "In an intermetallic compound, boride, carbide or silicide of a transition metal, the gap in r²SCAN can be too wide as well as too narrow."], "structure": {"cell": {"a": 15.459, "c": 18.898}, "sites": [["Pd", "3a", 0, 0, 0], ["Si", "6c", 0, 0, 0.1846], ["Si", "6c", 0, 0, 0.3102], ["Si", "18h", 0.0829, 0.9171, 0.3534], ["Si", "18h", 0.0829, 0.9171, 0.4784], ["Si", "18h", 0.0845, 0.9155, 0.8539], ["Si", "18h", 0.0882, 0.9118, 0.9784], ["Si", "18h", 0.1646, 0.8354, 0.6431], ["Si", "18h", 0.1665, 0.8335, 0.5186], ["Si", "36i", 0.0004, 0.25, 0.3131], ["Si", "36i", 0.0003, 0.2505, 0.8117]], "relaxed_in": "r²SCAN", "starting_structure": "a calculated one from the Open Quantum Materials Database"}, "values": {"gap_slope_with_pressure_meV_per_GPa": -15.0, "gap_slope_with_log_volume_eV": 1.46, "least_direct_gap_slope_with_log_volume_eV": null, "hydrostatic_bulk_modulus_GPa": 97.0}, "ground_state": {"method": "r²SCAN", "program": "dft", "energy_above_hull_meV_per_atom": 29, "band_gap_eV": 0.58, "magnetic_order": "none"}, "notes_on_the_results": {"notes": ["With 2% less and more volume (steps of 0.02 in ln V), and the shape and atoms relaxed, the pressure changes by +2.02 and −1.86 GPa, which is a bulk modulus of 97.0 GPa. Each 1% of volume changes a by 0.33% and c by 0.34%.", "The r²SCAN gap changes by −29 meV when squeezed and by +29 meV when stretched, so dE/d ln V is 1.46 eV and dE/dP is −15.0 meV per GPa.", "The least direct gap is given no slope, since the cell folds the bands of a smaller one."]}, "run_times": {"this_property": ["r²SCAN relaxation in a fixed cell, 5 runs (65 atoms, 32 k-points): from 15 s (1 step) to 71 s (3 steps) on 16 vCPUs (Intel Xeon), summing to 3.8 min.", "r²SCAN single point with band energies, 3 runs (65 atoms, 3×3×3 k-mesh, bands at 25 k-points): 44 to 67 s each on 16 vCPUs (Intel Xeon), summing to 2.7 min.", "Together these used 1.7 vCPU-hours."]}}